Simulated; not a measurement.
{"material": "amorphous Hf₄₀Ta₃₀Zr₃₀ oxide", "family": "optical oxide films and glasses", "design": {"base": "Hf", "second": "Ta", "second_percent": 30, "third": "Zr", "third_percent": 30, "fourth": null, "fourth_percent": 0}, "nominal_atomic_percent": {"Hf": 12.7, "O": 68.25, "Ta": 9.52, "Zr": 9.52}, "method": "One cell of this glass, which learned potentials quenched from the melt and DFT then relaxed. One cell's values scatter about the glass's. Springs kept the hot anions from pairing. So fast a quench leaves more disorder than a real glass has, and the composition may really crystallise or unmix. VASP then calculated the cells in r²SCAN+rVV10 at one k-point, without spin. A cell counts as relaxed if no force is over 0.15 eV/Å. A learned potential proposes how the ions follow a strain or a field, and directions in which it slides are pinned. That can leave one cell's modulus a fifth too high. The moduli are Voigt's averages, an upper bound. Neighbours are counted within 1.32 times the cation's usual distance to its three nearest anions, and their means are over the cations. The mean bond length averages each kind of bond's median. The formation energy is from the elements' crystals and molecules, whose runs had their own cutoff and k-meshes, with no correction. The electrons' responses are plain r²SCAN's. The spectrum is of independent electrons on a finer mesh, with the empty bands raised by HSE06's shift. Tauc's line is fitted where α is 30,000 to 200,000 per cm, and no gap is given where it ends well below the cells' lowest transitions. The index is at 633 nm, from ε∞ in a finite field, with that spectrum's dispersion.", "check_against_measurements": {"summary": "Against measurements on dense films and bulk glasses of oxides and oxynitrides, this method's mean error, and its root-mean-square error in a change, were: density 1% low and 5% (45 cases); Young's modulus 18% low and 21% (29 cases); index 1% high and 3% (34 cases); dielectric constant κ 3% low and 37% (76 cases); Tauc gap 13% low and 23% (31 cases, and 1 with no value). Over amorphous materials of all sorts, they were 1% high and 2% for 50 bond lengths, and 1% high and 13% for 53 coordination numbers. No formation energy or thermal conductivity was compared.", "properties": {"density": {"bar": "met", "least_change_taken_as_resolved": "12%"}, "Young's modulus": {"bar": "missed, with an error in a change of 21% (23% among films), against a bar of 11% and 64% for predicting no change", "least_change_taken_as_resolved": "26%"}, "refractive index": {"bar": "missed, with an error in a change of 4.1% among films, against a bar of 3.5% and 19% for predicting no change", "least_change_taken_as_resolved": "7%"}, "dielectric constant κ": {"bar": "missed, with an error in a change of 37% (45% among films), against a bar of 15% and 90% for predicting no change", "least_change_taken_as_resolved": "57%"}, "Tauc gap": {"bar": "missed, with an error in a change of 23%, against a bar of 9% and 39% for predicting no change", "least_change_taken_as_resolved": "26%"}, "mean bond length": {"bar": "missed, with an error in a change of 2.7% among films, against a bar of 2% and 22% for predicting no change", "least_change_taken_as_resolved": "4%"}, "mean coordination number": {"bar": "missed, with an error in a change of 13% (15% among films), against a bar of 10% and 69% for predicting no change", "least_change_taken_as_resolved": "17%"}}}, "known_limit": "In the comparison with measurements, five of nine films with much La or Zr had a calculated κ of 1.6 to 1.8 times the measured one, though two of LaLuO₃ had a third too little. So a rise in κ that comes from adding either may not be real.", "atoms_in_the_cell": {"Hf": 13, "O": 66, "Ta": 8, "Zr": 10}, "density_g_per_cm3": 8.041, "youngs_modulus_gpa": 173.94, "mean_coordination": 6.484, "mean_bond_length_angstrom": 2.097, "formation_energy_ev_per_atom": -3.524, "bulk_modulus_gpa": 123.431, "shear_modulus_gpa": 68.744, "failures": [], "structure_from_the_learned_potential": {"cubic_cell_side_angstrom": 10.633, "positions_angstrom": {"Hf": [[6.645, 9.917, 4.302], [0.238, 4.976, 1.423], [2.934, 4.654, 4.456], [5.497, 0.874, 1.822], [2.211, 9.5, 7.652], [6.661, 8.021, 8.238], [4.97, 3.777, 6.918], [2.6, 9.225, 0.326], [3.235, 6.32, 1.967], [8.129, 5.298, 7.214], [1.142, 1.857, 9.607], [1.817, 1.777, 2.119], [0.682, 6.846, 9.368]], "O": [[0.646, 0.076, 8.595], [7.777, 7.394, 0.986], [9.827, 6.132, 10.609], [2.871, 8.512, 5.967], [9.244, 4.269, 5.836], [4.42, 9.981, 1.215], [4.769, 4.443, 8.755], [5.553, 1.648, 10.297], [2.363, 8.351, 2.23], [0.461, 8.188, 7.64], [8.078, 4.162, 8.924], [9.668, 1.753, 9.809], [3.22, 3.184, 6.017], [0.608, 8.503, 0.08], [4.603, 7.706, 7.872], [4.231, 4.61, 2.869], [7.724, 5.932, 3.947], [1.026, 3.088, 0.757], [0.312, 7.495, 4.808], [2.44, 8.015, 9.182], [3.199, 6.805, 4.132], [1.042, 4.895, 5.378], [3.605, 10.264, 9.066], [6.028, 9.848, 7.2], [1.711, 5.186, 2.821], [3.984, 7.62, 0.411], [10.253, 1.47, 2.447], [6.949, 3.561, 6.55], [1.629, 0.263, 3.682], [0.456, 9.868, 5.549], [10.51, 5.487, 7.862], [2.136, 5.45, 8.843], [5.503, 6.667, 2.285], [5.131, 1.867, 7.592], [6.755, 9.656, 2.347], [3.001, 2.612, 9.534], [1.62, 6.17, 0.545], [8.983, 9.651, 10.386], [8.852, 3.829, 0.879], [1.785, 0.506, 0.485], [8.663, 9.61, 4.914], [5.454, 0.78, 3.804], [6.131, 9.309, 9.773], [10.013, 6.564, 2.487], [6.011, 6.721, 9.872], [8.236, 6.767, 8.711], [7.505, 1.548, 1.361], [5.144, 5.079, 5.089], [2.285, 2.773, 3.779], [6.398, 6.353, 6.915], [6.338, 4.015, 0.252], [3.876, 2.219, 1.523], [10.25, 9.392, 2.777], [2.808, 0.428, 6.606], [7.006, 3.528, 3.123], [8.934, 6.866, 6.04], [3.249, 5.519, 6.607], [5.64, 8.358, 4.792], [9.017, 1.161, 7.172], [10.526, 1.798, 5.138], [8.286, 1.312, 4.058], [1.083, 2.813, 7.642], [7.392, 0.808, 8.994], [9.861, 4.02, 3.198], [3.85, 5.042, 0.412], [8.585, 9.156, 7.654]], "Ta": [[10.08, 0.204, 4.011], [9.229, 0.055, 8.872], [8.653, 2.711, 2.455], [9.788, 8.515, 6.26], [1.427, 4.631, 7.232], [5.404, 0.307, 8.58], [4.403, 3.328, 10.531], [6.1, 5.202, 3.414]], "Zr": [[7.616, 2.512, 10.114], [7.743, 5.664, 10.394], [1.883, 1.692, 5.524], [5.913, 8.305, 0.939], [8.553, 2.402, 5.844], [9.64, 8.226, 1.234], [4.506, 7.126, 5.89], [9.81, 5.766, 4.379], [3.95, 6.406, 9.328], [1.847, 8.604, 4.182]]}}, "structure_relaxed_by_dft": {"cubic_cell_side_angstrom": 10.581, "positions_angstrom": {"Hf": [[6.598, 9.895, 4.341], [0.214, 4.942, 1.409], [2.921, 4.611, 4.381], [5.493, 0.855, 1.833], [2.198, 9.432, 7.59], [6.646, 8.009, 8.171], [4.968, 3.814, 6.896], [2.598, 9.176, 0.258], [3.2, 6.307, 1.912], [8.108, 5.265, 7.19], [1.139, 1.838, 9.567], [1.804, 1.75, 2.119], [0.655, 6.8, 9.308]], "O": [[0.641, 0.048, 8.558], [7.727, 7.371, 0.996], [9.755, 6.112, 10.562], [2.847, 8.482, 5.9], [9.244, 4.241, 5.826], [4.406, 9.929, 1.19], [4.822, 4.378, 8.757], [5.523, 1.652, 10.232], [2.388, 8.322, 2.192], [0.458, 8.116, 7.587], [8.004, 4.143, 8.894], [9.618, 1.759, 9.758], [3.126, 3.282, 6.084], [0.612, 8.477, 0.046], [4.598, 7.788, 7.802], [4.205, 4.557, 2.793], [7.684, 5.858, 3.906], [1.015, 3.068, 0.76], [0.301, 7.472, 4.8], [2.423, 7.931, 9.074], [3.165, 6.749, 4.113], [1.1, 4.955, 5.386], [3.572, 10.207, 9.022], [6.037, 9.862, 7.087], [1.696, 5.119, 2.794], [3.955, 7.584, 0.339], [10.196, 1.433, 2.426], [6.934, 3.552, 6.504], [1.633, 0.255, 3.672], [0.46, 9.836, 5.545], [10.459, 5.428, 7.813], [2.071, 5.345, 8.898], [5.446, 6.646, 2.25], [5.083, 1.893, 7.528], [6.71, 9.631, 2.371], [2.986, 2.607, 9.486], [1.57, 6.178, 0.573], [8.926, 9.617, 10.375], [8.805, 3.815, 0.884], [1.786, 0.506, 0.492], [8.621, 9.555, 4.889], [5.381, 0.784, 3.814], [6.107, 9.291, 9.688], [9.961, 6.525, 2.491], [5.975, 6.704, 9.791], [8.213, 6.745, 8.663], [7.479, 1.513, 1.342], [5.069, 5.042, 5.041], [2.314, 2.725, 3.8], [6.327, 6.27, 6.918], [6.292, 4.011, 0.341], [3.851, 2.184, 1.536], [10.28, 9.3, 2.795], [2.842, 0.434, 6.585], [6.953, 3.461, 3.136], [8.841, 6.83, 5.99], [3.331, 5.566, 6.822], [5.661, 8.271, 4.756], [9.013, 1.123, 7.113], [10.475, 1.798, 5.08], [8.23, 1.276, 4.036], [1.047, 2.751, 7.587], [7.35, 0.827, 8.909], [9.824, 3.975, 3.198], [3.795, 5.056, 0.357], [8.543, 9.108, 7.633]], "Ta": [[10.03, 0.189, 3.994], [9.178, 0.054, 8.838], [8.606, 2.683, 2.449], [9.738, 8.462, 6.22], [1.48, 4.577, 7.229], [5.369, 0.327, 8.503], [4.366, 3.322, 10.531], [6.052, 5.159, 3.361]], "Zr": [[7.567, 2.508, 10.066], [7.684, 5.654, 10.36], [1.867, 1.702, 5.557], [5.862, 8.277, 0.913], [8.518, 2.386, 5.812], [9.606, 8.184, 1.23], [4.475, 7.109, 5.848], [9.791, 5.732, 4.377], [3.944, 6.344, 9.159], [1.824, 8.589, 4.113]]}}, "run_times": ["melt and quench on the learned potential PET-MAD-S 1.6 (with VASP's single points, to correct its pressure), 6 runs (97 to 104 atoms): 7,730 to 11,107 s each on 4 vCPUs (AMD EPYC).", "r²SCAN+rVV10 relaxation in VASP, 6 runs (97 to 104 atoms): 502 to 1,584 s each on 16 vCPUs (AMD EPYC, Intel Xeon).", "r²SCAN response to a field in VASP, 4 runs (101 to 104 atoms): 1,730 to 3,017 s each on 16 vCPUs (AMD EPYC, Intel Xeon).", "r²SCAN+rVV10 force constants in VASP, 4 runs (101 to 104 atoms): 841 to 1,089 s each on 16 vCPUs (AMD EPYC).", "r²SCAN+rVV10 elastic constants in VASP, 6 runs (97 to 104 atoms): 1,134 to 2,116 s each on 16 vCPUs (AMD EPYC).", "HSE06 levels in VASP, 4 runs (101 to 104 atoms): 300 to 462 s each on 16 vCPUs (AMD EPYC).", "r²SCAN optical spectrum in VASP, 4 runs (101 to 104 atoms): 857 to 1,248 s each on 16 vCPUs (AMD EPYC)."]}